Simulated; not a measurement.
{"formula": "ZrTe", "space_group": "Pnma", "property": "core-level binding energy in X-ray photoemission", "of": {"line": "Zr 3d5/2"}, "method": {"name": "HSE06 without the valence electrons' spin–orbit coupling, with a core electron lifted to the Fermi level on one atom in a supercell of 32 atoms, and the valence electrons relaxed (ΔSCF)", "program": "dft", "known_error": "In our tests without moments, this calculation in HSE06 put 15 measured lines of elements past Ti too low by 0.4 to 2.8 eV, so only differences between one element's crystals should be set against measurements."}, "notes": ["The energies are the calculation's own, with no measured line to set their scale. In the supercell, the DFT code's search for a lower state of the electrons was off. Satellites, vibrations and surfaces are left out.", "The remaining notes are on the crystal's structure and ground state.", "A real form can lie above another if it is made at high pressure or temperature. DFT can also misrank two forms, as r²SCAN puts rutile above anatase, and hcp Co above bcc."], "values": {"binding_energy_from_the_fermi_level_eV": 178.55, "counted_from": "the Fermi level"}, "structure": {"cell": {"a": 7.438, "b": 3.812, "c": 6.993}, "sites": [["Zr", "4c", 0.0076, 0.25, 0.1876], ["Te", "4c", 0.2087, 0.25, 0.5752]], "relaxed_in": "r²SCAN", "starting_structure": "a measured one from the Crystallography Open Database"}, "ground_state": {"method": "r²SCAN", "program": "dft", "energy_above_hull_meV_per_atom": 25, "magnetic_order": "none"}, "notes_on_the_results": {"notes": ["The same calculation in plain r²SCAN gives 179.90 eV. Part of that difference is the core's own, and alike in all of the element's crystals.", "The remaining notes are on the crystal's structure and ground state.", "The crystal lies 25 meV per atom above another structure of this formula, a measured one (COD 1541211) in space group P-6m2."]}, "run_times": {"this_property": ["HSE06 single point (8 atoms, 108 k-points): 58 s on 16 vCPUs (AMD EPYC).", "HSE06 ΔSCF core-level binding energy from a ground state and a spin-polarised core-hole run (32 atoms, 3×3×3 k-mesh): 62 min on 32 vCPUs (AMD EPYC).", "r²SCAN single point (8 atoms, 108 k-points): 8 s on 4 vCPUs (AMD EPYC).", "r²SCAN ΔSCF core-level binding energy from a ground state and a spin-polarised core-hole run (32 atoms, 3×3×3 k-mesh): 2.0 min on 16 vCPUs (AMD EPYC).", "Together these used 34 vCPU-hours."]}}